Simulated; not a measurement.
{"formula": "Tl6IBr5", "space_group": "C2/m", "property": "electric field gradients and quadrupole couplings", "method": {"name": "r²SCAN+rVV10", "program": "dft", "known_error": "In our tests on 74 crystals, 83 quadrupole couplings of various elements lay typically 10% from the measured ones, and within 25% four times in five, though small ones can be far off."}, "notes": ["The gradients are for atoms at rest. Vzz is the tensor's principal value of largest size. A coupling is the size of eQVzz/h, for the isotope's tabulated quadrupole moment Q (Stone, IAEA, INDC(NDS)-0833, 2021). A site's number counts its element's sites in the structure's order.", "Spin–orbit coupling is left out, which can move the gradients at and beside Tl and I. In our tests it moved some heavy elements' by next to nothing, and Bi's in Bi₂Se₃ by over half.", "We haven't compared a gradient at Tl1 and Tl2 with measurement, so the known error doesn't cover it.", "The remaining notes are on the crystal's structure and ground state.", "Without spin–orbit coupling, the gap in r²SCAN+rVV10 of a halide of Tl or Pb is typically about 10% too narrow.", "With spin–orbit coupling a gap in r²SCAN+rVV10 is usually too narrow, so it needn't be nearer the real one than the gap without."], "caution": "Some of these results are doubtful; see the notes after them.", "values": {"sites": {"Tl1": {"Vzz_1e21_V_per_m2": -3.93, "asymmetry": 0.05}, "Tl2": {"Vzz_1e21_V_per_m2": 2.38, "asymmetry": 0.95}, "I": {"Vzz_1e21_V_per_m2": -1.36, "asymmetry": 0.33, "isotope": "127I", "quadrupole_coupling_size_MHz": 22.7, "highest_NQR_line_MHz": 6.66}, "Br1": {"Vzz_1e21_V_per_m2": -1.71, "asymmetry": 0.45, "Vzz_axis": "at 76° to its shortest bond (to Tl)", "isotope": "79Br", "quadrupole_coupling_size_MHz": 12.8, "highest_NQR_line_MHz": 6.6}, "Br2": {"Vzz_1e21_V_per_m2": 1.06, "asymmetry": 0.24, "Vzz_axis": "at 59° to its shortest bond (to Tl)", "isotope": "79Br", "quadrupole_coupling_size_MHz": 7.93, "highest_NQR_line_MHz": 4.0}, "Br3": {"Vzz_1e21_V_per_m2": 0.75, "asymmetry": 0.79, "Vzz_axis": "at 53° to its shortest bond (to Tl)", "isotope": "79Br", "quadrupole_coupling_size_MHz": 5.58, "highest_NQR_line_MHz": 3.07}}}, "structure": {"cell": {"a": 8.103, "b": 14.234, "c": 8.158, "beta": 109.99}, "sites": [["Tl", "4i", 0.2649, 0, 0.7508], ["Tl", "8j", 0.2397, 0.3274, 0.7404], ["I", "2a", 0, 0, 0], ["Br", "2d", 0, 0.5, 0.5], ["Br", "4g", 0, 0.3275, 0], ["Br", "4h", 0, 0.1566, 0.5]], "relaxed_in": "r²SCAN+rVV10", "starting_structure": "a calculated one from the Alexandria database"}, "ground_state": {"method": "r²SCAN+rVV10", "program": "dft", "energy_above_hull_meV_per_atom": 34, "magnetic_order": "none"}, "notes_on_the_results": {"notes": ["By Löwdin's projections, Br1's p orbital along the axis of Vzz holds 1.80 electrons, and the two across it 1.78 each on average; Br2's p orbital along the axis of Vzz holds 1.78 electrons, and the two across it 1.79 each on average; Br3's p orbital along the axis of Vzz holds 1.78 electrons, and the two across it 1.79 each on average. These counts move charge from anions to cations, so they compare only between sites with like neighbours, and to about 0.03 electron. In our tests an imbalance of under 0.2 electron followed the gradient poorly.", "Where the asymmetry is near 1, Vzz's sign and axis say little."]}, "run_times": {"this_property": ["r²SCAN+rVV10 single point with electric field gradients (12 atoms, 100 k-points): 22 s on 16 vCPUs (Intel Xeon).", "r²SCAN+rVV10 single point (12 atoms, 100 k-points): 25 s on 16 vCPUs (Intel Xeon).", "Together these used 13 vCPU-minutes."]}}